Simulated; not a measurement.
{"formula": "KPrGeSe4", "space_group": "P2_1", "property": "band gap under pressure", "method": {"name": "r²SCAN+rVV10, from cells of slightly less and more volume with the shape and atoms relaxed, at 0 K", "program": "our DFT code", "known_error": "In our tests of r²SCAN on nine mostly stiff crystals without moments, the gap's dE/d ln V was on average 1.0 eV from the measured one and its dE/dP 7 meV per GPa, though a soft crystal's error per GPa can be many times that; none of those tests used our PAW files with 4f in the core."}, "notes": ["With 4f held in the core, the band edges are those of the other electrons, and the real crystal may have a 4f level between them.", "The remaining notes are on the crystal's structure and ground state.", "Pr is calculated as trivalent, with its 4f electrons held in the core, so their moment and levels are left out. Its PAW file is pslibrary's, regenerated with an added f projector that was set by agreement with VASP.", "The gap in r²SCAN+rVV10 is usually too narrow, but the 4f levels that are left out, above all Pr's and Tb's, can really lie inside a wide gap, and make the real one narrower still."], "caution": "Some of these results are doubtful; see the notes after them.", "structure": {"cell": {"a": 6.867, "b": 7.035, "c": 8.882, "beta": 107.89}, "sites": [["K", "2a", 0.2437, 0, 0.4376], ["Pr", "2a", 0.2695, 0.9951, 0.9459], ["Ge", "2a", 0.2819, 0.5256, 0.1847], ["Se", "2a", 0.0793, 0.5792, 0.921], ["Se", "2a", 0.0833, 0.5301, 0.3539], ["Se", "2a", 0.4687, 0.2681, 0.765], ["Se", "2a", 0.4884, 0.252, 0.2207]], "relaxed_in": "r²SCAN+rVV10", "starting_structure": "a measured one from the Crystallography Open Database"}, "values": {"gap_slope_with_pressure_meV_per_GPa": -77.6, "gap_slope_with_log_volume_eV": 1.83, "least_direct_gap_slope_with_log_volume_eV": 0.83, "hydrostatic_bulk_modulus_GPa": 23.5}, "ground_state": {"method": "r²SCAN+rVV10", "program": "our DFT code", "energy_above_hull_meV_per_atom": 0, "band_gap_eV": 2.01, "magnetic_order_without_4f_moments": "none"}, "notes_on_the_results": {"notes": ["With 2% less and more volume (steps of 0.02 in ln V), and the shape and atoms relaxed, the pressure changes by +0.50 and −0.44 GPa, which is a bulk modulus of 23.5 GPa. Each 1% of volume changes a by 0.22%, b by 0.28% and c by 0.46%, and the angles too.", "The r²SCAN+rVV10 gap changes by −37 meV when squeezed and by +36 meV when stretched, so dE/d ln V is 1.83 eV and dE/dP is −77.6 meV per GPa.", "The least direct gap changes by −17 meV when squeezed and by +16 meV when stretched, so its dE/d ln V is 0.83 eV and its dE/dP is −35.3 meV per GPa.", "A slope of under 1 eV in the volume is within the method's error, so even its sign is unsure."]}, "run_times": {"this_property": ["Our DFT code, r²SCAN+rVV10 relaxation in a fixed cell, 7 runs (14 atoms, 96 k-points): from 17 s (1 step) to 46 s (5 steps) on 16 vCPUs (AMD EPYC), summing to 3.8 min.", "Our DFT code, r²SCAN+rVV10 single point with band energies, 3 runs (14 atoms, 24 k-points): from 14 s to 17 s (both of those: bands at 40 k-points) on 16 vCPUs (AMD EPYC), summing to 48 s.", "Together these used 74 vCPU-minutes."]}}